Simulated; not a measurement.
{"formula": "AgFeF5", "space_group": "C2/c", "property": "refractive index and optical absorption", "method": {"name": "r²SCAN+U by independent particles, moved to HSE06's gap, without excitons, local fields, phonons or spin–orbit coupling", "program": "dft", "known_error": "We have no test on magnets, and in our tests on 54 other crystals with direct gaps over 1.2 eV, it missed the refractive index measured below the gap by 3% on average."}, "notes": ["The onsets share the error of HSE06's gap. In our tests on 44 magnetic insulators of 3d metals, HSE06 missed the measured gap, mostly an edge of absorption, by 0.7 eV on average, and was usually too wide.", "Coordinates of k are in the reciprocal axes of the conventional cell.", "The remaining notes are on the crystal's structure and ground state.", "r²SCAN+U can choose the wrong magnetic order, or give one to a crystal that really has none."], "caution": "Some of these results are doubtful; see the notes after them.", "structure": {"cell": {"a": 7.322, "b": 7.829, "c": 7.677, "beta": 115.61}, "sites": [["Ag", "4a", 0, 0, 0], ["Fe", "4b", 0, 0.5, 0], ["F", "4e", 0, 0.4649, 0.25], ["F", "8f", 0.0289, 0.2608, 0.9776], ["F", "8f", 0.2086, 0.0273, 0.3774]], "relaxed_in": "r²SCAN+U (U = 2.5 eV on Fe)", "starting_structure": "a calculated one, made by putting other elements into a structure from the Materials Project or the Crystallography Open Database and relaxing it with the learned potential PET-OMat"}, "values": {"refractive_index_at_long_wavelengths": 1.71, "electronic_permittivity": 2.91, "refractive_index_at_589_nm": 1.77, "refractive_index_at_589_nm_by_polarisation": {"at 42° from c": 1.56, "at 16° from a": 1.77, "along b": 1.97}, "birefringence_at_long_wavelengths": 0.318, "birefringence_at_589_nm": 0.405, "abbe_number": 13, "onset_of_direct_absorption_at_1_per_μm_eV": 3.19, "onset_above_band_gap_eV": 0.24, "onset_of_direct_absorption_at_10_per_μm_eV": 3.57, "direct_absorption_at_589_nm_per_μm": 0, "efficiency_of_an_ideal_solar_cell_0.5_μm_thick_by_direct_absorption_percent": 2.6}, "ground_state": {"method": "r²SCAN+U", "program": "dft", "energy_above_hull_meV_per_atom": 19, "magnetic_order": "antiferromagnetic"}, "notes_on_the_results": {"notes": ["Every transition is moved up by 1.79 eV, which makes the least direct gap 3.01 eV, as in HSE06. The band gap in HSE06 is 2.95 eV, and without phonons nothing is absorbed between the two.", "The transition across r²SCAN+U's least direct gap, at the zone-boundary point k = (0.5, 0.5, 0), is forbidden or nearly so: its Kane energy 2|p|²/m is under 0.01 eV. The first transition at that point whose mean Kane energy is 1 eV or more lies 1.02 eV higher.", "Some polarisation reaches 1 per μm at 3.15 eV, and at 3.54 eV all of them do, a spread of 0.39 eV. The first polarisation lies along b and the last perpendicular to the ab plane, 90° apart. In between, the strongest absorption falls back to 2.0 per μm, at 3.37 eV.", "Up to 10 eV, the mean ε₂, smoothed, has peaks of 2.2 at 4.3 eV, 3.6 at 6.1 eV and 2.0 at 7.3 eV.", "Sunlight (AM1.5G) offers 2.1 mA/cm² above the band gap of 2.95 eV, of which a film 500 nm thick on a mirror, with no reflection at its front, absorbs 1.1 by direct transitions. With only the radiative loss of a perfect absorber with that gap, a film's efficiency would be 2.6%. That is as uncertain as the absorption near the edge.", "The shift exceeds the gap that it corrects, so the strength of the absorption near the edge is uncertain. Where that absorption is strong, the index is uncertain too, even at long wavelengths. In a magnet one shift for all transitions is crude, and those within an ion's own shell, which colour many such crystals, are missing.", "The remaining notes are on the crystal's structure and ground state.", "The crystal has moments on Ag, which has no U, and in our tests on such compounds the gap in r²SCAN+U was typically a third of HSE06's."]}, "run_times": {"this_property": ["HSE06 single point with band energies (14 atoms, 45 k-points, bands at 5 k-points, spin-polarised): 48 s on 16 vCPUs (AMD EPYC).", "r²SCAN+U single point with independent-particle optics, 2 runs (14 atoms, 243 k-points, spin-polarised): 93 s (1 k-point for the optics, 29 empty bands) and 18 min (53 empty bands) on 16 vCPUs (AMD EPYC).", "Together these used 5.4 vCPU-hours."]}}